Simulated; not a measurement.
{"formula": "NiGa", "space_group": "Pm-3m", "property": "relaxed structure and ground state", "method": {"name": "OFR2", "program": "VASP 6.6.1", "in_general": "The crystal is relaxed with density functional theory in VASP, a plane-wave PAW code, using OFR2, a meta-GGA functional that takes the density's Laplacian in place of the orbitals' kinetic energy, with spin. DFT starts from a learned potential's guess (PET-MAD or PET-OMat) where that lies near the starting structure, and from the starting structure too where the guess goes far. A few collinear magnetic orders are tried wherever a moment survives, and the relaxation keeps the starting symmetry unless such an order lowers it. All this is at 0 K, for perfectly ordered crystals, without zero-point energy, spin–orbit coupling, a Hubbard U or long-range dispersion forces. VASP gives the energies, forces and stresses, and our own optimiser moves the atoms and the cell, with the stress corrected for the finite cutoff. In our tests 14 of 17 magnets with up to four atoms gave a result, for 4 to 38 core-hours each, and most larger ones hadn't after three hours on 16 CPUs. Its stress missed its energy's slope by enough to move the volumes of elemental H, Mn and Fe by 4 to 5%, and its forces on Zr were noisy by up to 0.08 eV/Å. Two elements that it doesn't take here converged in it to energies that seem too low by over 0.1 eV per atom, and a compound could do the same.", "caveats": ["In our tests this functional took one or more elements, which it isn't run on, to energies that seem too low by over 0.1 eV per atom. A compound could do the same."]}, "structure": {"cell": {"a": 2.872}, "sites": [["Ni", "1a", 0, 0, 0], ["Ga", "1b", 0.5, 0.5, 0.5]], "relaxed_in": "OFR2", "starting_structure": "a measured one from the Crystallography Open Database", "before_relaxation": {"space_group": "Pm-3m", "cell": {"a": 2.886}, "sites": [["Ni", "1a", 0, 0, 0], ["Ga", "1b", 0.5, 0.5, 0.5]]}}, "values": {"volume_Å3_per_atom": 11.84, "density_g_per_cm3": 9.0, "formation_energy_eV_per_atom": -0.348, "band_gap_eV": 0.0, "magnetic_order": "none"}, "measured": ["Measured at an unlisted temperature: a = 2.886 Å (Guérin and Guivarc’h, Journal of Applied Physics 66, 2122, 1989; COD 1523760). The relaxed volume is 1.4% smaller."], "notes_on_the_results": {"notes": ["Relaxed NiGa: space group Pm-3m, 2 atoms in the primitive cell, 11.84 Å³ per atom, 9.00 g/cm³", "Neighbours: Ni has 8 Ga at 2.49 Å and 6 Ni at 2.87 Å. Ga has 8 Ni at 2.49 Å and 6 Ga at 2.87 Å.", "Formation energy: −0.348 eV per atom, from ferromagnetic fcc Ni (space group Fm-3m) and α-Ga (space group Cmce).", "Magnetism: no moments. No lower state came from starting with parallel spins.", "Band gap (OFR2): none, so it is a metal. The density of states at the Fermi level, averaged over about 0.1 eV, is 0.42 per eV per atom."]}, "run_times": {"this_calculation": ["VASP, OFR2 single point, 4 runs (2 atoms, light settings): from 16 s (13×13×13 k-mesh) to 46 s (13×13×13 k-mesh, spin-polarised) on 4 vCPUs, summing to 2.3 min.", "The learned potential PET-OMat, finite-difference Hessian to precondition DFT's relaxation, 2 runs (2 atoms): 9 to 11 s each on 4 vCPUs (AMD EPYC).", "VASP, OFR2 relaxation, 2 runs (2 atoms, 3 steps): 69 s (4,394 k-points) and 1.7 min (2,048 k-points) on 4 vCPUs.", "VASP, OFR2 single point with band energies (2 atoms, 2,048 k-points, bands at 176 k-points): 41 s on 4 vCPUs (Intel Xeon).", "Together these used 25 vCPU-minutes."]}}